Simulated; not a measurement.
{"formula": "Li3VCl6", "space_group": "C2", "property": "effective masses", "method": {"name": "r²SCAN+U without spin–orbit coupling or phonons, as the bare bands' conductivity masses, averaged over each edge's carriers at 300 K", "program": "The DFT code and BoltzTraP2 26.3.1"}, "notes": ["A carrier's mass is the harmonic mean over directions.", "The distance to the next band is the least at one k-point, among the states within 0.1 eV of the edge.", "A density-of-states mass is that of one band with both spins which would hold as many carriers.", "The moments are held in their order, which a real crystal may have lost at 300 K. Another order, even of nearly the same energy, can halve or double a heavy mass.", "These masses can depend strongly on the U, and with the same U two codes differed by a quarter in one of our tests. Real carriers in such a crystal may hop as small polarons, which are left out.", "Coordinates of k are in the reciprocal axes of the conventional cell.", "The remaining notes are on the crystal's structure and ground state.", "In our tests on five chlorides and bromides, the gap in r²SCAN with a U was up to 1.5 eV too narrow.", "r²SCAN+U can choose the wrong magnetic order, or give one to a crystal that really has none."], "caution": "Some of these results are doubtful; see the notes after them.", "values": {"electron_mass_mₑ": 12, "electron_masses_by_direction_mₑ": {"along b": 11, "at 7° from [101]": 12, "at 7° from [10−1]": 13}, "electron_density_of_states_mass_mₑ": 4.8, "effective_density_of_conduction_states_at_300_K_per_cm3": 2.6e+20, "conduction_bottom_at": "Γ", "distance_to_the_next_conduction_band_of_its_spin_eV": 1.42, "distance_to_the_conduction_bottom_of_the_other_spin_eV": 1.24, "hole_mass_mₑ": 4.8, "hole_masses_by_direction_mₑ": {"along b": 3.7, "at 8° from a": 3.9, "at 8° from the normal to the ab plane": 11}, "hole_density_of_states_mass_mₑ": 3.4, "effective_density_of_valence_states_at_300_K_per_cm3": 1.6e+20, "valence_top_at": "zone-boundary point k = (0, 1, 0)", "distance_to_the_next_valence_band_of_its_spin_eV": 0.11, "distance_to_the_valence_top_of_the_other_spin_eV": 0.92}, "structure": {"cell": {"a": 6.303, "b": 10.743, "c": 6.293, "beta": 109.5}, "sites": [["Li", "2a", 0, 0, 0], ["Li", "2a", 0, 0.3346, 0], ["Li", "2b", 0, 0.5097, 0.5], ["V", "2a", 0, 0.6697, 0], ["Cl", "4c", 0.2266, 0.5117, 0.2375], ["Cl", "4c", 0.2366, 0.8299, 0.226], ["Cl", "4c", 0.2391, 0.6649, 0.7723]], "relaxed_in": "r²SCAN+U (U = 1 eV on V)", "starting_structure": "a calculated one, made by putting other elements into a structure from the Materials Project or the Crystallography Open Database and relaxing it with the learned potential PET-OMat"}, "ground_state": {"method": "r²SCAN+U", "program": "dft", "energy_above_hull_meV_per_atom": 7, "magnetic_order": "ferromagnetic", "kind_of_order_is_decided_in_this_method": false}, "notes_on_the_results": {"notes": ["The gap of these bands, 1.47 eV, is well under HSE06's, 2.92, but HSE06 can overstate the gaps of such compounds, so either may be the nearer.", "The remaining notes are on the crystal's structure and ground state.", "The magnetic order is undecided, since the lowest states are too close to rank with confidence.", "The gap depends on the order: in r²SCAN+U and on the same k-points, another state, with opposed spins and no net moment, has a gap that is 0.18 eV wider."], "on_the_method": {"known_error": "We have no test on magnets or on bands as narrow as its electrons' and holes', whose masses depend strongly on the functional and the U, and whose real carriers often hop as small polarons."}}, "run_times": {"this_property": ["r²SCAN+U single point with band energies, 5 runs (10 atoms, 192 k-points, spin-polarised): from 23 s (bands at 63 k-points) to 43 s (bands at 320 k-points) on 16 vCPUs (Intel Xeon), summing to 3.1 min.", "BoltzTraP2, band interpolation and Boltzmann transport (10 atoms, 3 bands, 409 irreducible k-points): 4 s on 4 vCPUs (AMD EPYC).", "Together these used 49 vCPU-minutes."]}}